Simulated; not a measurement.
{"formula": "CuAuZn2", "space_group": "I-4m2", "property": "optical response and colour of a metal", "method": {"name": "r²SCAN", "program": "dft", "known_error": "In our tests on 21 metals, its reflectance near 633 nm missed the measured one by 4 percentage points in the median, but by 19 to 28 in copper, TiN and AuAl₂, and in an earlier test by 38 in VN."}, "notes": ["The spectrum is that of independent particles, without local fields or spin–orbit coupling. The free electrons' damping isn't calculated, but taken as 0.1 eV. The transitions between bands are smeared by 0.1 eV, and their lifetimes, which would smooth peaks and dips, are left out.", "A reflectance is a flat surface's at normal incidence, and the colour is that of its mirror reflection in daylight. They and ε are means over polarisations. The film is free-standing and has that mean ε, and the sunlight is AM1.5G. The sphere is far smaller than the wavelength, and a value for a range is a mean over photon energy.", "r²SCAN puts the filled d bands of Cu and Au too high, so any transitions from them begin too low, in a true metal by some tenths of an eV.", "The lowest plasmon is taken as the first energy at which ε₁ rises through zero with an ε₂ under 2, or under 5 if that zero is sharp."], "values": {"unscreened_plasma_energy_of_free_electrons_eV": 7.92, "least_unscreened_plasma_energy_over_polarisations_eV": 6.44, "polarisation_of_plasmon_and_onset": "across c", "lowest_plasmon_eV": null, "interband_onset_eV": null, "reflectance_percent": {"450 nm": 63, "550 nm": 71, "633 nm": 74, "650 nm": 73}, "permittivity_at_633_nm": {"ε1": -17, "ε2": 20}, "interband_ε2": {"0.5 eV": 46, "0.75 eV": 31, "1 eV": 18, "1.25 eV": 31, "1.5 eV": 29, "2 eV": 18, "3 eV": 11, "5 eV": 4.8}, "plasmonic_quality_−ε1/ε2_at_633_nm": 0.88, "colour_CIELAB": {"L*": 88, "a*": 1, "b*": 7, "C*": 7}, "sunlight_absorbed_by_an_opaque_piece_percent": 24, "daylight_through_a_10_nm_film_percent": 24, "width_of_hyperbolic_range_eV": 0.0, "absorption_of_a_small_sphere_in_water_um2_per_um3": {"400 to 700 nm": 16, "700 to 1350 nm": 2.7}, "mean_interband_ε2_from_800_to_2500_nm": 31}, "structure": {"cell": {"a": 3.741, "c": 8.053}, "sites": [["Cu", "2a", 0, 0, 0], ["Au", "2c", 0, 0.5, 0.25], ["Zn", "2b", 0, 0, 0.5], ["Zn", "2d", 0, 0.5, 0.75]], "relaxed_in": "r²SCAN", "starting_structure": "a calculated one from the Alexandria database"}, "ground_state": {"method": "r²SCAN", "program": "dft", "energy_above_hull_meV_per_atom": 0, "magnetic_order": "none"}, "notes_on_the_results": {"notes": ["The free electrons' plasma energy is 7.92 eV (8.6 across c and 6.4 along c). The plasmon is given for light polarised across c, where the crystal conducts best. That polarisation's ε₁ first rises through zero at 9.89 eV, but with an ε₂ of 2.2 that is too damped to count as a plasmon. With such a loss a zero counts only if its width is under a fifth of its energy, and this one's width is more than that energy. That polarisation has no plasmon up to 19 eV.", "Up to 8 eV, the mean ε₂ of the transitions between bands has local peaks of 55 at 0.6 eV and 32 at 1.3 eV. For light polarised across c, the ε₂ of the transitions between bands is already over 1 at 0.3 eV, the lowest energy that is looked at, so no onset is given.", "At 633 nm, depending on the polarisation, it reflects 74% across c and 72% along c, a contrast of 3 points by the unrounded values.", "The absorption of a small sphere of it in water has no strong, clear peak between 0.5 and 5 eV, but rises to 109 μm² per μm³ by 5 eV. The sphere's plasmon needs ε₁ near −3.5 and a small ε₂.", "From 0.99 eV to 1.27 eV, ε₁ is negative for one polarisation and positive for another. But to count as hyperbolic it has to be larger in size than ε₂ in both, and no such range is 0.05 eV wide. Within that stretch it comes nearest at 1.08 eV, where ε is −54 + 22i across c and 10 + 38i along c."]}, "run_times": {"this_property": ["r²SCAN single point with independent-particle optics (4 atoms, 1,024 k-points, 51 bands, k·p interpolation between the k-points): 34 s on 4 vCPUs (AMD EPYC)."]}}